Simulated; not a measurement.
{"film": "amorphous Ga–Zn oxide (Ga:Zn = 5:1)", "defect": "an oxygen vacancy", "method": "Plane-wave PAW DFT in VASP 6.6.1, with the potentials In_d, Ga_d_GW, Zn, O and H, at 450 eV, in a periodic amorphous cell of about 72 metal atoms, made self-consistent at the one k-point (¼, ¼, ¼). Each run begins with a rough one in PBEsol, which in a charged cell gives a BRMIX warning, as it starts from neutral atoms. Every run is a single point at a structure that r²SCAN relaxed in our DFT code, in a cell that a learned potential had quenched. A defect's structure is a minimum from a search about one site. It needn't be the lowest there, nor its charge the stable one. The cell has one defect for about 100 O, and a uniform background cancels any charge. Its O are matched to the perfect film's by the least movement, which also names any vacant site, and a distance from the defect is from the nearest of that site and its H. The O K edge is the absorption of X-rays by one O's 1s electron, in the dipole approximation, as the mean of three polarisations. The cell is made self-consistent, without spin, with a whole 1s electron or half of one taken from that O and from the cell, in the meta-GGA r²SCAN or LAK. With that density held, the empty levels are found at four special k-points. A line's energy is its level, plus the cost in total energy of the whole hole in the same functional, plus one constant for each method, which puts crystalline ZnO's highest peak at 537.6 eV, the median of seven published spectra, which span 1.1 eV. Lines are Gaussians, 1 eV wide at half height, and there are no vibrations or excitations of a second electron. Everything is for 528 to 548 eV. The edge is where the cross-section first reaches 0.25 Mb, the mean energy is weighted by it, and a peak is a maximum that stands out by 3% of the highest. An initial-state shift is the depth of r²SCAN's 1s level with no hole, less the mean in the perfect cell. For that, the levels of the half of the atoms that lie furthest from the defect are aligned with the perfect cell's. The O is the hydroxyl's, or at a vacancy the one within 4 Å whose level the vacancy changes most, up or down. It's compared with the O at the same site of the perfect film. A film's spectrum would be the mean over all its O. The initial-state shifts aren't corrected for the charged defect's periodic images or background. In, Ga and Zn count as bonded to O within 2.65, 2.35 and 2.5 Å, and to H within 2.45, 2.2 and 2.25, and H to O within 1.3.", "film's_making": "The film is modelled by 8 cubic, periodic and stoichiometric cells of 174 atoms, with no surface and no hydrogen of their own. A learned potential cooled each from a melt, at 10 K/ps from 1,900 to 700 K, at no pressure. r²SCAN relaxed the cells to zero pressure, though a cube keeps a shear stress of about 1 GPa, and aged them: it put a vacancy (neutral, and +2) or a proton at each O, or a hydride beside each metal atom, relaxed, undid that and relaxed again, and kept any form that was over 0.04 eV lower with no O–O or metal–metal bond. A wider search can still find lower ones. A sputtered or ALD film isn't made so, and its structure may differ.", "known_errors": "At three sites in r²SCAN with a whole hole, a 3×3×3 mesh in place of the four k-points changed the cross-section by 1% on average, and moved the edge and peaks by at most 0.1 eV, though a faint peak can come or go. No larger cell was tried, and no second code has repeated a spectrum.", "lab_check": "Six measured peaks of crystalline β-Ga₂O₃, In₂O₃ and Mg(OH)₂ were compared with our nearest ones. On the scale that we had fixed beforehand, from the highest peaks of ZnO and MgO, r²SCAN's with a whole hole were 1.0 eV off on average, or 30% of the peaks' spacing, which misses our bar of 15%. That matched different peaks of MgO, so after seeing the spectra we set the scale here on ZnO alone. On it the miss is 0.5 eV (15%) with a whole hole in either functional, which is no fresh test. Half a hole does as well on the oxides, but gives no separate first peak in the hydroxide. The heights weren't checked, and we found no measured spectrum of a film like these or of a defect.", "series": "O K edges: oxygen vacancies in amorphous Ga–Zn oxide (Ga:Zn = 5:1)", "cell": {"name": "cell 7, site 93", "atoms_with_no_defect": "Ga60 Zn12 O102", "side_Å": 12.86, "film's_density_g/cm³": 5.2}, "charge": "+2", "metals_about_the_vacant_site_in_the_perfect_film": "Ga3", "atoms_within_4_Å_of_the_defect_or_described_below,_by_their_numbers_in_this_cell,_xyz_in_Å": "the vacant site: 0.00 0.00 0.00; O 143: -0.64 -0.55 -1.60; O 156: 1.63 0.94 -0.69; Ga 21: 0.07 1.44 -1.60; O 128: -2.15 -0.19 0.90; O 92: 0.11 2.10 1.12; Ga 1: -1.06 0.98 1.93; Ga 46: -2.28 -0.06 -0.93; Ga 11: 0.15 -2.16 -1.27; Ga 54: 1.92 1.70 1.01; O 82: -1.78 1.68 -1.29; O 119: 0.02 -2.81 0.38; Ga 3: 2.66 -0.25 -1.55; O 122: -0.28 -0.03 3.25; O 91: 1.86 -1.86 -1.97; O 101: 2.48 0.38 2.15; O 141: 0.60 1.05 -3.37; O 95: 0.45 3.32 -1.72; Ga 55: -3.09 -1.57 1.74; Ga 36: 1.48 -3.37 1.24", "about_this_form": ["The film doesn't go back once this defect is undone, so its changes include a lasting rearrangement."], "O": "atom 119", "is": "the most changed O within 4 Å", "neighbours_(and_how_many_O_each_metal_has)": "Ga at 1.77 Å (4 O), Ga at 1.78 Å (4 O)", "from_the_defect_Å": 2.84, "in_the_perfect_film": "Ga at 1.82 Å (4 O), Ga at 1.85 Å (4 O), Zn at 2.08 Å (4 O)", "moved_from_there_Å": 0.54, "initial-state_shift_in_r²SCAN_eV": -0.61, "of_which_the_change_from_the_perfect_film_eV": -1.15, "absorption_in_the_perfect_film": {"cross-section_in_Mb_at_every_0.5_eV_from_528_eV": {"r²SCAN, whole hole": "0.00 0.00 0.00 0.00 0.00 0.00 0.00 0.03 0.12 0.20 0.35 0.72 1.11 1.33 1.27 1.08 1.11 1.13 0.97 0.77 0.65 0.54 0.49 0.51 0.53 0.47 0.42 0.38 0.33 0.30 0.29 0.30 0.33 0.35 0.33 0.30 0.28 0.31 0.35 0.39 0.40", "r²SCAN, half a hole": "0.00 0.00 0.00 0.00 0.00 0.00 0.00 0.02 0.08 0.17 0.32 0.50 0.74 1.02 1.12 1.13 1.25 1.39 1.37 1.23 0.99 0.79 0.72 0.72 0.66 0.64 0.58 0.49 0.42 0.37 0.36 0.39 0.42 0.42 0.37 0.33 0.33 0.37 0.41 0.42 0.43", "LAK, whole hole": "0.00 0.00 0.00 0.00 0.00 0.00 0.01 0.05 0.13 0.19 0.38 0.78 1.14 1.35 1.25 1.08 1.10 1.05 0.88 0.72 0.62 0.52 0.47 0.49 0.50 0.44 0.38 0.35 0.32 0.30 0.29 0.30 0.33 0.34 0.33 0.29 0.28 0.30 0.35 0.39 0.39"}, "peaks_in_eV_(and_Mb)": {"r²SCAN, whole hole": "534.7 (1.35), 536.3 (1.14), 539.9 (0.53), 544.5 (0.35)", "r²SCAN, half a hole": "536.7 (1.40), 544.2 (0.43)", "LAK, whole hole": "534.6 (1.36), 544.6 (0.34)"}, "edge_eV": {"r²SCAN, whole hole": 532.75, "r²SCAN, half a hole": 532.78, "LAK, whole hole": 532.74}, "mean_energy_eV": {"r²SCAN, whole hole": 538.39, "r²SCAN, half a hole": 538.82, "LAK, whole hole": 538.32}}, "absorption_with_the_defect": {"cross-section_in_Mb_at_every_0.5_eV_from_528_eV": {"r²SCAN, whole hole": "0.00 0.00 0.00 0.00 0.00 0.03 0.13 0.28 0.39 0.56 0.73 0.87 0.89 0.83 0.90 1.02 0.91 0.75 0.71 0.65 0.56 0.53 0.48 0.43 0.44 0.48 0.47 0.41 0.38 0.43 0.44 0.37 0.33 0.34 0.38 0.39 0.39 0.36 0.34 0.38 0.42", "r²SCAN, half a hole": "0.00 0.00 0.00 0.00 0.01 0.03 0.09 0.18 0.33 0.49 0.62 0.74 0.81 0.81 0.92 1.08 1.07 1.00 0.98 0.87 0.78 0.73 0.62 0.58 0.63 0.64 0.57 0.48 0.50 0.55 0.51 0.44 0.40 0.43 0.48 0.49 0.43 0.38 0.39 0.43 0.44", "LAK, whole hole": "0.00 0.00 0.00 0.00 0.00 0.04 0.17 0.28 0.38 0.56 0.75 0.91 0.90 0.87 0.95 0.98 0.83 0.72 0.69 0.60 0.51 0.49 0.45 0.41 0.43 0.45 0.44 0.40 0.38 0.43 0.42 0.36 0.33 0.34 0.36 0.37 0.37 0.34 0.34 0.38 0.42"}, "peaks_in_eV_(and_Mb)": {"r²SCAN, whole hole": "533.8 (0.90), 535.5 (1.02), 540.6 (0.49), 542.8 (0.45), 545.5 (0.39)", "r²SCAN, half a hole": "535.7 (1.10), 540.4 (0.65), 542.5 (0.55), 545.3 (0.49)", "LAK, whole hole": "533.7 (0.93), 535.3 (1.00), 540.6 (0.45), 542.7 (0.44), 545.5 (0.37)"}, "edge_eV": {"r²SCAN, whole hole": 531.38, "r²SCAN, half a hole": 531.76, "LAK, whole hole": 531.34}, "mean_energy_eV": {"r²SCAN, whole hole": 538.4, "r²SCAN, half a hole": 538.8, "LAK, whole hole": 538.32}}, "change_from_the_perfect_film_eV": {"edge": {"r²SCAN, whole hole": -1.37, "r²SCAN, half a hole": -1.02, "LAK, whole hole": -1.4}, "mean energy": {"r²SCAN, whole hole": 0.01, "r²SCAN, half a hole": -0.03, "LAK, whole hole": 0.0}}, "run_times": ["r²SCAN ground state, with core levels and field gradients, in VASP, 2 runs (173 to 174 atoms): 583 to 826 s each on 16 vCPUs (AMD EPYC).", "r²SCAN single point with a core hole, and its absorption at that density, in VASP, 2 runs (173 to 174 atoms): 1,728 to 1,770 s each on 16 vCPUs (AMD EPYC, Intel Xeon).", "r²SCAN single point with half a core hole, and its absorption at that density, in VASP, 2 runs (173 to 174 atoms): 1,324 to 2,034 s each on 16 vCPUs (AMD EPYC, Intel Xeon).", "LAK single point with a core hole, and its absorption at that density, in VASP, 2 runs (173 to 174 atoms): 1,357 to 1,673 s each on 16 vCPUs (AMD EPYC).", "LAK ground state, with core levels and field gradients, in VASP, 2 runs (173 to 174 atoms): 458 to 544 s each on 16 vCPUs (Intel Xeon)."]}